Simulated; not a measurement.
{"formula": "NiAu2GeO4", "space_group": "P2/m", "property": "Mössbauer parameters", "of": {"nucleus": "197Au"}, "method": {"name": "r²SCAN", "program": "dft", "known_error": "Those of linear gold(I) were 11 to 38% too small, and those of square-planar gold(III) up to 1.9 mm/s off, most of all where the measured one is near zero. These runs use the DFT code's usual PAW data, as the ground state did."}, "notes": ["The hyperfine field rests on the calculated magnetic order, leaves out its orbital and dipolar parts, which can be as large, and isn't given as a value. It has hardly been tested at this nucleus, and may be several times off.", "Spin–orbit coupling is left out, which can move the gradients at and beside Au. In our tests it moved some heavy elements' by next to nothing, and Bi's in Bi₂Se₃ by over half.", "The gradients are those of the magnetic state, whose order, uneven filling of the orbitals or slight distortion can give a site a gradient or an asymmetry that the structure's symmetry forbids.", "The remaining notes are on the crystal's structure and ground state.", "The ground state's two gaps alone don't show whether spin–orbit coupling has inverted the bands.", "In our tests on oxides of divalent Mn or Ni, the gap in r²SCAN with a U was mostly too narrow, by up to 1.8 eV.", "r²SCAN+U can choose the wrong magnetic order, or give one to a crystal that really has none."], "caution": "The crystal's structure or ground state is in some doubt; see the notes after the results.", "structure": {"cell": {"a": 5.226, "b": 2.977, "c": 6.428, "beta": 107.55}, "sites": [["Ni", "1a", 0, 0, 0], ["Au", "1f", 0, 0.5, 0.5], ["Au", "1g", 0.5, 0, 0.5], ["Ge", "1e", 0.5, 0.5, 0], ["O", "2m", 0.4096, 0, 0.161], ["O", "2n", 0.1369, 0.5, 0.8411]], "relaxed_in": "r²SCAN+U (U = 2.4 eV on Ni)", "starting_structure": "a calculated one, made by putting other elements into a structure from the Materials Project or the Crystallography Open Database and relaxing it with the learned potential PET-OMat"}, "values": {"sites": {"Au1": {"isomer_shift_mm_per_s": null, "quadrupole_splitting_mm_per_s": -1.83, "Vzz_1e21_V_per_m2": -16.6, "asymmetry": 0.51, "Vzz_axis": "towards a neighbouring O", "contact_hyperfine_field_T": null}, "Au2": {"isomer_shift_mm_per_s": null, "quadrupole_splitting_mm_per_s": -1.76, "Vzz_1e21_V_per_m2": -16.4, "asymmetry": 0.27, "Vzz_axis": "towards a neighbouring O", "contact_hyperfine_field_T": null}}}, "ground_state": {"method": "r²SCAN+U", "program": "dft", "energy_above_hull_meV_per_atom": 22, "magnetic_order": "antiferromagnetic"}, "notes_on_the_results": {"notes": ["The parameters are for atoms at rest. Velocities are for the γ ray of 77.3 keV. They are calculated without the U, on the structure and in the magnetic order that r²SCAN+U gave. The splitting has the sign of eQVzz, for the ground level's tabulated quadrupole moment Q of +547 mb (Stone, IAEA, INDC(NDS)-0833, 2021). A site's number counts its element's sites in the structure's order.", "At Au1 the isomer shift comes out as −0.61 mm/s.", "At Au1 the calculation gives a contact hyperfine field of zero.", "At Au2 the isomer shift comes out as −1.13 mm/s.", "At Au2 the calculation gives a contact hyperfine field of size 2.3 T.", "By Löwdin's projections in the DFT code, Au1's d orbitals hold 9.59 electrons, and dxy + dx²−y² − (dxz + dyz)/2 − dz² is +0.31, with z along the axis of Vzz; Au2's d orbitals hold 9.61 electrons, and dxy + dx²−y² − (dxz + dyz)/2 − dz² is +0.29, with z along the axis of Vzz. These counts move charge from anions to cations, so they compare only between sites with like neighbours, and to about 0.03 electron. A positive imbalance makes Vzz more positive, but uneven p orbitals, which aren't counted, often outweigh it.", "The isomer shift is against a source in Pt, from the density at the nucleus by a straight line that is fitted to the measured shifts of 12 sites. It misses those by nearly a fifth of their range, so the shift isn't given as a value.", "The remaining notes are on the crystal's structure and ground state.", "The electrons with a U may settle in several states, and this is the lowest that a search found in this cell."]}, "run_times": {"this_property": ["r²SCAN single point with electric field gradients (16 atoms, 192 k-points, spin-polarised): 82 s on 4 vCPUs (Intel Xeon).", "r²SCAN single point (16 atoms, 48 k-points, spin-polarised): 33 s on 4 vCPUs (AMD EPYC).", "r²SCAN single point, 2 runs (16 atoms, 192 k-points, spin-polarised): 24 to 36 s each on 16 vCPUs (AMD EPYC).", "Together these used 24 vCPU-minutes."]}}